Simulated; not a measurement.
{"step": "SiCl3CH3* → CH3* + SiCl3*", "face": "Ru(0001)", "about": "Part of a network of reactions for the thermal atomic layer deposition of Ru on itself. The slab was cut from the crystal at rev-vdW-DF2's lattice (a = 2.711, c = 4.276 Å), and is 6.4 Å thick, with its lowest 50% of atoms held. In rev-vdW-DF2's tests of this slab with Cl, CO and an adatom, a finer k-mesh than the energies' moved an energy of adsorption by up to 0.01 eV (0.5%), a wider cell (where the site was the same) by 0.01 eV (0.6%), and more held layers by 0.07 eV (3.3%), where the percentages are of those energies' mean size.", "method": "Plane-wave PAW DFT in our DFT code. rev-vdW-DF2 made the structures and vibrations, from starts that learned potentials proposed, and r²SCAN+rVV10, optB88-vdW and RPBE are single points on those structures. optB88-vdW is close kin to rev-vdW-DF2, so their agreement shows little, and RPBE has no dispersion, so it binds large fragments too weakly. A star marks what is adsorbed. Each fragment is alone in its cell on a clean face, where a film that grows is crowded and rough. Energies are electronic, with no zero-point energy unless they say so. The slab is Ru64, with its lowest 32 atoms held, in a cell of 1.02 nm² by 25 Å, with a dipole correction. Its k-mesh is 2×2 shifted for structures and 3×3 shifted for energies, which are extrapolated from a Gaussian smearing of 0.2 eV. Each energy had a search for lower electronic states. rev-vdW-DF2's also tested for a magnet, and the other methods have spin only where it found one. Wavenumbers are with the slab held still, so by the reduced mass the stretch of a bond to one of its atoms is too low, by up to about half where that atom is much the lighter. Reactants and products are each at their lowest found, and apart, from runs that aren't among those timed here. For a metal complex that any cycle doses, a whole silane, H2, O2, O3 and N2O, that is only among the forms in which it lands from the gas. Free molecules and solids were relaxed in rev-vdW-DF2 too, in cells and meshes of their own, and each method has one cutoff for them and the slab. Atoms count as bonded within 1.22 times the sum of their covalent radii plus 0.1 Å, and hollows of different stacking aren't told apart.", "search": "The learned potential PET-MAD began 36 scans and 80 guesses with the bonds half made, and refined the lowest. Another learned potential climbed from 32 copies of the lowest tops. DFT tried 3 of the lowest paths, and a lower one may exist. Moves between sites and conformers are taken to be faster than the step. One calculator jumped between all these structures, which is the likely cause of any warning on its trajectory's energy.", "known_errors": ["Against 15 barriers of small molecules on Ru, Rh, Ir and NiAl, derived from measurements (three are those of functionals that match molecular beams, one of them RPBE), the mean absolute error was 0.41 eV (46% of the mean size) in rev-vdW-DF2, 0.50 (55%) in r²SCAN+rVV10, 0.35 (39%) in optB88-vdW and 0.16 (18%) in RPBE. On average rev-vdW-DF2 put the 7 from the gas 0.56 eV (77%) too low, the 5 splittings on the surface 0.29 eV (31%) too low and the 3 recombinations 0.28 eV (22%) too high. In rev-vdW-DF2, 29 differences between them of over 0.2 eV (0.87 on average) were 58% off, and 86% had the right sign. So rev-vdW-DF2 missed our pass mark (0.2 eV and 25%, with differences under 50% off and 85% right in sign). RPBE met it. Trends between faces are barely tested. No measured case had a halogen, a precursor or a large ligand, or was on Mo or a silicide.", "A random 162 steps were searched again on PET-MAD alone, about three times as hard and from another seed. In rev-vdW-DF2 its top was over 0.1 eV lower (about 14% of a typical barrier) in 24, and that much higher in 11. Only 10 of the lower ones were converged saddles that lead to the products, and those were at most 0.5 eV lower.", "As a test of the program alone, VASP made r²SCAN+rVV10 single points on the same structures for 1099 steps of smaller fragments without spin. Its barriers differed from our DFT code's by a mean 0.004 eV (0.6% of their mean size), and by at most 0.03."], "outcome": "The top is a saddle that was converged on DFT's forces, with a negative curvature along its mode. DFT relaxations from its two sides gave the structures before and after it. Those could stop at 0.05 eV/Å, so either may be a shelf and no true minimum.", "top_above_the_reactants_eV": {"rev-vdW-DF2": 0.47, "r²SCAN+rVV10": 0.42, "optB88-vdW": 0.6, "RPBE": 0.83, "range": "0.41 eV, 71% of their mean size (0.18 eV without RPBE)"}, "top_above_the_free_molecule_eV": {"rev-vdW-DF2": -0.19, "r²SCAN+rVV10": -0.46, "optB88-vdW": -0.12, "RPBE": 1.33, "range": "1.79 eV, 341% of their mean size (0.34 eV without RPBE)", "signs": "differ, but only by RPBE's"}, "reaction_energy_eV": {"rev-vdW-DF2": -1.44, "r²SCAN+rVV10": -1.58, "optB88-vdW": -1.22, "RPBE": -0.96, "range": "0.62 eV, 48% of their mean size (0.36 eV without RPBE)", "signs": "agree"}, "rates": {"about": "By transition-state theory, at kT/h over the highest in free energy of the top and the two sides, with no tunnelling, diffusion or count of equivalent paths. Where two fragments meet, a constant is per site, and is to be multiplied by both coverages. The adsorbate's atoms vibrate harmonically on a rigid slab, with imaginary modes and those under 50 cm⁻¹ raised to that, which understates the entropy of what is loosely bound.", "°C": [200, 300, 400], "forward": {"rev-vdW-DF2_zero_point_change_to_the_top_eV": -0.06, "rev-vdW-DF2_prefactor_over_the_top_at_300_°C_per_s": "5.3e+11", "log10_rate_constant_per_s": {"rev-vdW-DF2": [7.3, 8.1, 8.6], "r²SCAN+rVV10": [7.9, 8.6, 9.1], "optB88-vdW": [6.0, 7.0, 7.7], "RPBE": [3.5, 4.9, 6.0], "range": [4.4, 3.7, 3.1], "range_without_RPBE": [1.9, 1.6, 1.4]}}, "backward": {"rev-vdW-DF2_zero_point_change_to_the_top_eV": 0.03, "rev-vdW-DF2_prefactor_over_the_top_at_300_°C_per_s": "4.2e+12", "log10_rate_constant_per_s": {"rev-vdW-DF2": [-8.1, -4.5, -2.0], "r²SCAN+rVV10": [-9.0, -5.2, -2.6], "optB88-vdW": [-7.1, -3.7, -1.3], "RPBE": [-6.8, -3.4, -1.1], "range": [2.2, 1.8, 1.5], "range_without_RPBE": [1.9, 1.5, 1.3]}}, "from_the_gas": {"about": "Of an ideal gas that is trapped at every collision, and then either leaves or takes this step, on 15 sites a nm².", "collisions_per_site_and_s_at_10_Pa": [6600.0, 6000.0, 5500.0], "log10_chance_per_collision": {"rev-vdW-DF2": [-2.5, -2.7, -2.9], "r²SCAN+rVV10": [-0.1, -0.5, -0.9], "optB88-vdW": [-3.2, -3.3, -3.4], "RPBE": [-18.7, -16.1, -14.3], "range": [18.6, 15.6, 13.4], "range_without_RPBE": [3.1, 2.8, 2.5]}}}, "in_rev-vdW-DF2": {"apart": {"SiCl3CH3*": "Cl to 1 Ru (×2)", "CH3*": "C to 3 Ru", "SiCl3*": "Cl to 1 Ru (×2); Si to 1 Ru"}, "along_the_path": {"before": {"eV_against_the_top_on_the_structures_mesh": -0.49, "parting_C1–Si5_Å": 1.84, "bonded": "Cl to 1 Ru (×2)"}, "top": {"eV_against_the_top_on_the_structures_mesh": 0.0, "parting_C1–Si5_Å": 1.89, "bonded": "C to 1 Ru; Si to 1 Ru; Cl to 1 Ru (×2)"}, "after": {"eV_against_the_top_on_the_structures_mesh": -2.0, "parting_C1–Si5_Å": 2.82, "bonded": "C to 2 Ru; H to 1 Ru; Si to 3 Ru; Cl to 1 Ru; Cl to 3 Ru"}}, "at_the_top": {"bonds_to_the_slab_Å": {"C1–Ru(s)": [2.52], "Si5–Ru(s)": [2.61], "Cl6–Ru(s)": [2.46], "Cl8–Ru(s)": [2.46]}, "own_bonds_Å": {"C1–H2": 1.15, "C1–H3": 1.1, "C1–H4": 1.1, "C1–Si5": 1.89, "Si5–Cl6": 2.16, "Si5–Cl7": 2.14, "Si5–Cl8": 2.16}, "bader_charge_e": -0.21, "bader_charges_e": {"C1": -0.77, "H2": 0.01, "H3": 0.08, "H4": 0.08, "Si5": 2.41, "Cl6": -0.65, "Cl7": -0.72, "Cl8": -0.65}, "work_function_eV": {"clean": 5.3, "with_it": 5.14}, "d_band_centre_of_the_bonded_atoms_when_clean_eV": -1.46, "largest_move_of_a_slab_atom_Å": 0.24, "wavenumbers_cm-1": "19i 36 59 69 77 80 151 160 225 238 259 324 371 408 410 625 693 718 1219 1250 1351 2327 2959 3040", "structure_Å": "C1 0.00 0.00 2.62; H2 0.56 0.32 1.66; H3 -0.20 0.94 3.15; H4 0.71 -0.63 3.16; Si5 -1.63 -0.95 2.62; Cl6 -1.84 -3.09 2.45; Cl7 -1.76 -1.02 4.75; Cl8 -3.60 -0.07 2.46; Ru(s) -0.72 -0.41 0.23; Ru(s) -2.05 -2.79 0.02; Ru(s) -3.44 -0.38 0.02"}}, "notes": ["SiCl3CH3* is taken as it lands from the gas, with no full bond from its Si to the slab. A form with one may be much lower, and may be the one in which it lands on another face.", "Past the top further bonds part, to give CH3* + SiCl2* + Cl*, so the path doesn't end at the equation's products, and any backward rate follows only from detailed balance.", "In RPBE the reactant lies above the free molecule at this structure, so that method's rates here mean little."], "run_times": ["a search for a fragment's poses with the learned potential PET-MAD (72 atoms): 438 s on 16 vCPUs (Intel Xeon).", "a search for a step's saddles with the learned potential PET-MAD (72 atoms): 2,424 s on 16 vCPUs (AMD EPYC).", "rev-vdW-DF2 search for a saddle and its ends in our DFT code, with the learned potential PET-MAD choosing the steps, 2 runs (72 atoms): 1,107 to 5,410 s each on 16 vCPUs (Intel Xeon).", "rev-vdW-DF2 relaxation of a slab in our DFT code (64 atoms): 29 s on 16 vCPUs (AMD EPYC).", "rev-vdW-DF2 single point on a slab in our DFT code, with a search for lower electronic states, 3 runs (64 to 72 atoms): 18 to 319 s each on 16 vCPUs (AMD EPYC).", "r²SCAN+rVV10 single point on a slab in our DFT code, with a search for lower electronic states, 2 runs (64 to 72 atoms): 115 to 213 s each on 16 vCPUs (AMD EPYC, Intel Xeon).", "optB88-vdW single point on a slab in our DFT code, with a search for lower electronic states, 2 runs (64 to 72 atoms): 35 to 104 s each on 16 vCPUs (AMD EPYC).", "RPBE single point on a slab in our DFT code, with a search for lower electronic states, 2 runs (64 to 72 atoms): 31 to 47 s each on 16 vCPUs (AMD EPYC).", "searches for saddles and their ends with a learned potential, and not DFT (72 atoms): 31 s on one shared H100.", "rev-vdW-DF2 force constants of an adsorbate by finite differences in our DFT code, 2 runs (72 atoms): 464 to 480 s each on 16 vCPUs (Intel Xeon)."]}